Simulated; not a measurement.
{"formula": "Sr4PbSe5", "space_group": "I4/m", "property": "Bader charges", "method": {"name": "r²SCAN+rVV10, with Bader's analysis of the density", "program": "our DFT code", "known_error": "In our tests on over 100 crystals, our DFT code's and VASP's mean charges of an element differed by 0.01 e in the median, and by about 0.3 e at most, in perchlorates, where our DFT code's match a calculation with all the electrons."}, "notes": ["Sites are numbered by element in the order of the structure's list, and are given only where an element's atoms differ by 0.05 e or more.", "A Bader charge is not an oxidation state: in a salt it's usually smaller, and in an alloy it also counts how the atoms share the space.", "Our own script averages the atoms' charges, and gives any maximum of the density on a bond between two like atoms of a non-metal or metalloid to those atoms.", "The values leave out spin–orbit coupling.", "The remaining notes are on the crystal's structure and ground state.", "The gap in r²SCAN+rVV10 is typically 20 to 30% too narrow, by our tests.", "With spin–orbit coupling a gap in r²SCAN+rVV10 is usually too narrow, so it needn't be nearer the real one than the gap without."], "values": {"mean_charges_e": {"Sr": 1.5, "Pb": 0.95, "Se": -1.39}, "charges_of_unlike_sites_e": {"Se1": -1.31, "Se2": -1.41}, "mean_basin_volumes_Å3": {"Sr": 19.5, "Pb": 26.4, "Se": 39.5}}, "structure": {"cell": {"a": 9.848, "c": 6.219}, "sites": [["Sr", "8h", 0.2008, 0.3988, 0], ["Pb", "2a", 0, 0, 0], ["Se", "2b", 0, 0, 0.5], ["Se", "8h", 0.0999, 0.6997, 0]], "relaxed_in": "r²SCAN+rVV10", "starting_structure": "a calculated one from the Alexandria database"}, "ground_state": {"method": "r²SCAN+rVV10", "program": "our DFT code", "energy_above_hull_meV_per_atom": 4, "magnetic_order": "none"}, "run_times": {"this_property": ["Our DFT code, r²SCAN+rVV10 single point with Bader charges (10 atoms, 160 k-points): 26 s on 4 vCPUs (AMD EPYC)."]}}